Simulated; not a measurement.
{"material": "PtIn₂ on BeTe(001)", "family": "metallic compounds on III–V and II–VI semiconductors", "design": {"semiconductor": "BeTe", "face": "(001)", "contact": "PtIn2"}, "name": "PtIn₂ on BeTe(001)", "semiconductor": "BeTe", "semiconductor_face": "(001)", "contact": "PtIn2", "contact_structure": "relaxed from COD 9009697", "contact_space_group": "Fm-3m", "spin": "none, so any magnetic order is left out", "terminating_element": null, "segregated_element": null, "method": "Periodic cells of alternating semiconductor and contact, each with two interfaces and its own orientation of the contact, which takes the strain. The learned potential PET-MAD chose each cell's endings and arrangement. Our DFT code then relaxed all but the semiconductor's middle in r²SCAN (PAW, 480 eV). A barrier joins r²SCAN's Fermi level to the bulk's HSE06 band edges through the electrostatic potential in that middle, with spin–orbit coupling in the valence edge. It and the interface energy are means of the cell's two interfaces. The interface energy is against the bulk semiconductor and the strained contact, whose strain energy is the learned potential's, at the chemical potentials given, which are in the middle of any range that is left free, and against the pure element for any added atoms. That with no reservoir has each cell at the potentials that favour it least, of those that the two crystals allow. A relaxation has settled once its forces are under 0.12 eV/Å and the next step promises under 0.03 eV, or once they are under 0.35 eV/Å and two steps have gained under 0.03 eV.", "check_against_measurements": {"summary": "This method failed its comparison with measurements on such contacts. Against 47 published barriers of cleanly laid contacts on III–V crystals, nearly all pure metals and two on an antimony-covered face, it was 0.30 eV off (root mean square), and 0.19 eV too low on average. The difference between two contacts on one crystal was 0.22 eV off, which is worse than the 0.17 eV of predicting none, though the difference between two semiconductors under one metal did beat that. These compounds, the ordered alloys and interface energies are unchecked. So these values are this method's, and aren't known to be a real contact's.", "properties": {}}, "notes": ["with one cell, the barrier is that of the arrangement found, and another search could give a different one", "every interface is clean and at 0 K; the search lets the outer 3 to 4 Å of each crystal mix, which for a reactive metal can take up most or all of the contact, as that may be only 11 Å thick", "the search is short and can miss the lowest arrangement, and the barriers have no image lowering or band bending", "the k-mesh is shifted to leave out the zone's centre, so states at a band's very edge aren't sampled; a negative barrier means that the Fermi level lies in the band, and its size is rough", "VASP supplied the band edges' small steps from the k-mesh to the true extrema, and the spin–orbit shift", "the comparison with measurements above has no II–VI crystal; in a separate one, electron barriers on ZnS, ZnTe and CdTe were nearly 0.4 eV too low"], "caution": "Some of these results are doubtful; see the notes after them.", "electron_barrier_eV": 1.82, "hole_barrier_eV": 0.59, "hse06_band_gap_eV": 2.41, "interface_energy_J_per_m2": 0.7, "interface_energy_with_no_reservoir_J_per_m2": 1.09, "values_are": "means over the cells", "cells_without_a_result": 0, "barrier_standard_error_eV": 0.14, "barrier_standard_error_is": "from the 0.14 eV by which such a contact's cells usually scatter", "chemical_potentials_against_the_elements_eV": {"Be": -0.47, "Te": -0.47, "Pt": -0.91, "In": -0.46}, "cells": [{"contact_face": "(111)", "contact_strains_percent": [6.1, 2.1], "area_angstrom2": 96.1, "formula": "Be48In44Pt20Te54", "electron_barrier_eV": 1.82, "hole_barrier_eV": 0.59, "interface_energy_J_per_m2": 0.7, "k_mesh": [4, 2, 1], "largest_force_eV_per_angstrom": 0.043, "relaxation_settled": true, "thickest_mixed_layer_angstrom": 0.0, "contact_atoms": 64, "contact_atoms_over_3.6_angstrom_from_the_semiconductors": 50, "structure_from_the_learned_potential": {"lattice_angstrom": [[-8.005, 0.0, 0.0], [-4.002, -12.007, 0.0], [-1.043, -0.979, 40.602]], "species": ["In", "In", "In", "In", "In", "Pt", "Pt", "Pt", "Pt", "Pt", "In", "In", "In", "In", "In", "Te", "Te", "Te", "Te", "Te", "Te", "Be", "Be", "Be", "Be", "Be", "Be", "Te", "Te", "Te", "Te", "Te", "Te", "Be", "Be", "Be", "Be", "Be", "Be", "Te", "Te", "Te", "Te", "Te", "Te", "Be", "Be", "Be", "Be", "Be", "Be", "Te", "Te", "Te", "Te", "Te", "Te", "Be", "Be", "Be", "Be", "Be", "Be", "Te", "Te", "Te", "Te", "Te", "Te", "Be", "Be", "Be", "Be", "Be", "Be", "Te", "Te", "Te", "Te", "Te", "Te", "Be", "Be", "Be", "Be", "Be", "Be", "Te", "Te", "Te", "Te", "Te", "Te", "Be", "Be", "Be", "Be", "Be", "Be", "Te", "Te", "Te", "Te", "Te", "Te", "Be", "Be", "Be", "Be", "Be", "Be", "Te", "Te", "Te", "Te", "Te", "Te", "In", "In", "In", "In", "In", "In", "In", "In", "In", "Pt", "Pt", "Pt", "Pt", "Pt", "In", "In", "In", "In", "In", "In", "In", "In", "In", "In", "Pt", "Pt", "Pt", "Pt", "Pt", "In", "In", "In", "In", "In", "In", "In", "In", "In", "In", "Pt", "Pt", "Pt", "Pt", "Pt", "In", "In", "In", "In", "In"], "cartesian_positions_angstrom": [[-6.005, -9.793, -15.13], [-1.994, -2.556, -15.107], [-5.973, -5.017, -15.07], [-9.965, -7.358, -15.063], [-5.967, -0.189, -15.08], [-0.702, -0.196, -14.38], [-4.661, -7.356, -14.26], [-8.646, -5.006, -14.219], [-8.67, -9.795, -14.262], [-4.653, -2.566, -14.234], [-3.371, -9.789, -13.771], [-7.345, -2.62, -13.717], [-3.307, -4.881, -13.582], [-7.297, -7.508, -13.469], [-3.298, -0.13, -13.415], [-4.043, -2.19, -11.422], [-8.02, -9.935, -11.409], [-8.069, -5.647, -11.417], [-4.051, -6.487, -11.362], [-8.002, -1.6, -11.192], [-3.957, -10.142, -11.067], [-6.032, -5.949, -10.015], [-10.021, -6.092, -9.999], [-2.049, -2.036, -9.968], [-6.07, -9.993, -9.914], [-5.966, -1.933, -9.917], [-9.916, -10.029, -9.843], [-2.026, -4.045, -8.554], [-6.047, -7.966, -8.52], [-5.994, -3.985, -8.536], [-2.054, -0.015, -8.495], [-9.963, -8.007, -8.466], [-5.934, -0.001, -8.417], [-8.014, -4.006, -7.121], [-4.013, -7.999, -7.106], [-0.008, -0.003, -7.096], [-4.004, -4.01, -7.095], [-7.992, -7.988, -7.039], [-3.977, -0.007, -7.0], [-8.003, -5.981, -5.657], [-8.011, -2.008, -5.68], [-4.005, -6.01, -5.672], [-3.995, -2.029, -5.642], [-7.996, -9.994, -5.632], [-4.009, -10.005, -5.678], [-6.004, -10.006, -4.245], [-6.004, -6.004, -4.245], [-10.006, -10.006, -4.245], [-2.001, -6.004, -4.245], [-2.001, -2.001, -4.245], [-6.004, -2.001, -4.245], [-6.004, -8.005, -2.83], [-6.004, -4.002, -2.83], [-10.006, -8.005, -2.83], [-2.001, -4.002, -2.83], [-2.001, 0.0, -2.83], [-6.004, 0.0, -2.83], [-4.002, -12.007, -1.415], [-4.002, -8.005, -1.415], [-8.005, -12.007, -1.415], [-8.005, -8.005, -1.415], [-8.005, -4.002, -1.415], [-4.002, -4.002, -1.415], [-4.002, -10.006, 0.0], [-4.002, -6.004, 0.0], [-8.005, -10.006, 0.0], [-8.005, -6.004, 0.0], [-8.005, -2.001, 0.0], [-4.002, -2.001, 0.0], [-6.004, -2.001, 1.415], [-10.006, -10.006, 1.415], [-2.001, -2.001, 1.415], [-6.004, -10.006, 1.415], [-6.004, -6.004, 1.415], [-2.001, -6.004, 1.415], [-6.004, 0.0, 2.83], [-10.006, -8.005, 2.83], [-2.001, 0.0, 2.83], [-6.004, -8.005, 2.83], [-6.004, -4.002, 2.83], [-2.001, -4.002, 2.83], [-4.002, -4.002, 4.245], [-8.005, -12.007, 4.245], [-8.005, -4.002, 4.245], [-4.002, -12.007, 4.245], [-4.002, -8.005, 4.245], [-8.005, -8.005, 4.245], [-4.006, -2.012, 5.667], [-8.001, -10.011, 5.649], [-8.011, -2.007, 5.663], [-4.006, -10.007, 5.653], [-3.996, -5.996, 5.668], [-8.006, -5.997, 5.658], [-10.004, -9.996, 7.05], [-6.007, -10.021, 7.066], [-6.008, -5.992, 7.07], [-2.006, -2.041, 7.086], [-6.012, -1.995, 7.081], [-1.991, -5.975, 7.089], [-9.978, -7.996, 8.456], [-2.01, -0.036, 8.471], [-10.014, -11.98, 8.481], [-6.003, -8.009, 8.471], [-6.026, -3.999, 8.517], [-1.994, -4.011, 8.57], [-3.947, -7.995, 9.852], [-8.024, -7.982, 9.903], [-8.03, -0.076, 9.893], [-3.995, -0.055, 9.895], [-4.02, -3.952, 9.951], [-8.001, -3.979, 10.022], [-4.114, -10.023, 11.223], [-7.868, -9.998, 11.31], [-4.191, -6.048, 11.298], [-4.286, -1.968, 11.343], [-7.896, -6.05, 11.412], [-7.813, -1.96, 11.427], [-5.897, -8.196, 12.913], [-2.088, -1.613, 13.002], [-10.032, -10.092, 13.083], [-2.109, -6.272, 13.137], [-3.214, -3.654, 14.923], [-7.056, -1.253, 14.847], [-3.148, -8.302, 15.071], [-7.124, -10.79, 14.98], [-7.115, -5.862, 15.069], [-1.775, -1.126, 15.565], [-5.854, -8.358, 15.572], [-9.792, -10.864, 15.597], [-9.779, -5.904, 15.754], [-5.8, -3.558, 15.774], [-4.466, -1.206, 16.52], [-4.444, -10.78, 16.48], [-8.483, -8.374, 16.537], [-4.484, -5.954, 16.588], [-8.5, -3.491, 16.531], [-9.751, -5.952, 18.466], [-5.759, -3.564, 18.491], [-1.758, -1.14, 18.347], [-9.755, -10.778, 18.359], [-5.76, -8.37, 18.354], [-8.439, -8.384, 19.281], [-4.437, -5.968, 19.311], [-8.426, -3.548, 19.278], [-4.44, -1.171, 19.264], [-4.441, -10.747, 19.232], [-3.096, -3.544, 20.052], [-7.139, -1.126, 20.035], [-7.122, -10.774, 20.023], [-3.121, -8.374, 20.037], [-7.12, -5.988, 20.063], [-8.38, -8.359, 22.014], [-4.363, -5.954, 22.034], [-8.357, -3.581, 22.008], [-4.398, -1.161, 21.994], [-4.369, -10.743, 21.97], [-7.066, -10.768, 22.758], [-3.051, -8.359, 22.788], [-7.05, -5.974, 22.801], [-3.048, -3.554, 22.782], [-7.058, -1.159, 22.774], [-9.734, -5.957, 23.667], [-5.742, -3.56, 23.656], [-1.727, -1.148, 23.533], [-9.758, -10.763, 23.632], [-5.73, -8.375, 23.634]]}, "structure_relaxed_in_r2scan": {"lattice_angstrom": [[-8.005, 0.0, 0.0], [-4.002, -12.007, 0.0], [-1.067, -0.988, 40.618]], "species": ["In", "In", "In", "In", "In", "Pt", "Pt", "Pt", "Pt", "Pt", "In", "In", "In", "In", "In", "Te", "Te", "Te", "Te", "Te", "Te", "Be", "Be", "Be", "Be", "Be", "Be", "Te", "Te", "Te", "Te", "Te", "Te", "Be", "Be", "Be", "Be", "Be", "Be", "Te", "Te", "Te", "Te", "Te", "Te", "Be", "Be", "Be", "Be", "Be", "Be", "Te", "Te", "Te", "Te", "Te", "Te", "Be", "Be", "Be", "Be", "Be", "Be", "Te", "Te", "Te", "Te", "Te", "Te", "Be", "Be", "Be", "Be", "Be", "Be", "Te", "Te", "Te", "Te", "Te", "Te", "Be", "Be", "Be", "Be", "Be", "Be", "Te", "Te", "Te", "Te", "Te", "Te", "Be", "Be", "Be", "Be", "Be", "Be", "Te", "Te", "Te", "Te", "Te", "Te", "Be", "Be", "Be", "Be", "Be", "Be", "Te", "Te", "Te", "Te", "Te", "Te", "In", "In", "In", "In", "In", "In", "In", "In", "In", "Pt", "Pt", "Pt", "Pt", "Pt", "In", "In", "In", "In", "In", "In", "In", "In", "In", "In", "Pt", "Pt", "Pt", "Pt", "Pt", "In", "In", "In", "In", "In", "In", "In", "In", "In", "In", "Pt", "Pt", "Pt", "Pt", "Pt", "In", "In", "In", "In", "In"], "cartesian_positions_angstrom": [[-6.013, -9.789, -15.133], [-1.989, -2.555, -15.12], [-5.969, -5.013, -15.079], [-9.965, -7.355, -15.078], [-5.968, -0.192, -15.097], [-0.717, -0.185, -14.396], [-4.667, -7.361, -14.275], [-8.652, -5.002, -14.25], [-8.679, -9.79, -14.243], [-4.653, -2.548, -14.234], [-3.384, -9.773, -13.776], [-7.356, -2.61, -13.729], [-3.316, -4.869, -13.602], [-7.312, -7.493, -13.503], [-3.324, -0.126, -13.43], [-4.036, -2.148, -11.397], [-8.038, -9.956, -11.389], [-8.053, -5.724, -11.39], [-4.037, -6.394, -11.338], [-7.99, -1.662, -11.174], [-3.97, -10.146, -11.066], [-6.033, -5.947, -9.994], [-10.022, -6.097, -9.977], [-2.045, -2.03, -9.95], [-6.077, -10.0, -9.907], [-5.972, -1.929, -9.893], [-9.939, -10.04, -9.835], [-2.018, -4.044, -8.546], [-6.041, -7.971, -8.518], [-5.99, -3.984, -8.525], [-2.051, -0.015, -8.485], [-9.97, -8.014, -8.469], [-5.943, -0.002, -8.413], [-8.011, -4.006, -7.118], [-4.013, -8.003, -7.104], [-0.01, -0.003, -7.089], [-3.999, -4.01, -7.096], [-7.994, -7.994, -7.05], [-3.981, -0.006, -7.007], [-8.002, -5.987, -5.662], [-8.01, -2.009, -5.677], [-4.004, -6.008, -5.673], [-3.996, -2.024, -5.647], [-7.996, -9.996, -5.638], [-4.01, -10.004, -5.674], [-6.004, -10.006, -4.245], [-6.004, -6.004, -4.245], [-10.006, -10.006, -4.245], [-2.001, -6.004, -4.245], [-2.001, -2.001, -4.245], [-6.004, -2.001, -4.245], [-6.004, -8.005, -2.83], [-6.004, -4.002, -2.83], [-10.006, -8.005, -2.83], [-2.001, -4.002, -2.83], [-2.001, 0.0, -2.83], [-6.004, 0.0, -2.83], [-4.002, -12.007, -1.415], [-4.002, -8.005, -1.415], [-8.005, -12.007, -1.415], [-8.005, -8.005, -1.415], [-8.005, -4.002, -1.415], [-4.002, -4.002, -1.415], [-4.002, -10.006, 0.0], [-4.002, -6.004, 0.0], [-8.005, -10.006, 0.0], [-8.005, -6.004, 0.0], [-8.005, -2.001, 0.0], [-4.002, -2.001, 0.0], [-6.004, -2.001, 1.415], [-10.006, -10.006, 1.415], [-2.001, -2.001, 1.415], [-6.004, -10.006, 1.415], [-6.004, -6.004, 1.415], [-2.001, -6.004, 1.415], [-6.004, 0.0, 2.83], [-10.006, -8.005, 2.83], [-2.001, 0.0, 2.83], [-6.004, -8.005, 2.83], [-6.004, -4.002, 2.83], [-2.001, -4.002, 2.83], [-4.002, -4.002, 4.245], [-8.005, -12.007, 4.245], [-8.005, -4.002, 4.245], [-4.002, -12.007, 4.245], [-4.002, -8.005, 4.245], [-8.005, -8.005, 4.245], [-4.007, -2.009, 5.666], [-8.003, -10.011, 5.652], [-8.01, -2.006, 5.664], [-4.005, -10.007, 5.654], [-3.996, -5.994, 5.665], [-8.006, -5.994, 5.661], [-10.005, -10.001, 7.058], [-6.005, -10.023, 7.069], [-6.004, -5.989, 7.072], [-2.007, -2.031, 7.084], [-6.012, -1.997, 7.082], [-1.995, -5.977, 7.09], [-9.987, -7.996, 8.455], [-2.01, -0.033, 8.476], [-10.015, -11.985, 8.484], [-5.999, -8.006, 8.458], [-6.02, -3.994, 8.513], [-2.003, -4.003, 8.562], [-3.961, -7.992, 9.843], [-8.015, -7.976, 9.87], [-8.025, -0.085, 9.89], [-4.001, -0.063, 9.889], [-4.025, -3.939, 9.95], [-8.001, -3.971, 9.985], [-4.125, -10.013, 11.236], [-7.843, -9.98, 11.284], [-4.201, -6.05, 11.302], [-4.295, -1.964, 11.366], [-7.867, -6.041, 11.371], [-7.802, -1.972, 11.417], [-5.876, -8.175, 12.939], [-2.078, -1.478, 12.975], [-10.004, -10.122, 13.057], [-2.072, -6.359, 13.088], [-3.207, -3.657, 14.917], [-7.052, -1.234, 14.821], [-3.124, -8.312, 15.091], [-7.119, -10.79, 15.009], [-7.118, -5.862, 15.065], [-1.767, -1.114, 15.575], [-5.83, -8.344, 15.619], [-9.786, -10.851, 15.603], [-9.781, -5.899, 15.733], [-5.8, -3.544, 15.766], [-4.46, -1.199, 16.52], [-4.428, -10.791, 16.495], [-8.471, -8.359, 16.562], [-4.467, -5.945, 16.594], [-8.504, -3.48, 16.526], [-9.765, -5.967, 18.477], [-5.771, -3.577, 18.489], [-1.766, -1.143, 18.371], [-9.75, -10.778, 18.369], [-5.763, -8.375, 18.401], [-8.432, -8.402, 19.292], [-4.451, -5.984, 19.3], [-8.434, -3.565, 19.268], [-4.439, -1.188, 19.256], [-4.43, -10.759, 19.233], [-3.099, -3.565, 20.045], [-7.124, -1.144, 20.026], [-7.108, -10.794, 20.036], [-3.106, -8.388, 20.029], [-7.116, -5.996, 20.064], [-8.401, -8.359, 22.04], [-4.38, -5.955, 22.051], [-8.376, -3.583, 22.022], [-4.412, -1.16, 22.007], [-4.381, -10.744, 22.001], [-7.074, -10.756, 22.784], [-3.073, -8.369, 22.794], [-7.066, -5.967, 22.811], [-3.064, -3.551, 22.79], [-7.075, -1.158, 22.772], [-9.75, -5.964, 23.652], [-5.752, -3.561, 23.652], [-1.744, -1.154, 23.522], [-9.77, -10.766, 23.642], [-5.744, -8.37, 23.627]]}}], "notes_on_the_results": {"notes": ["in cell 1 the two interfaces together are rich in the semiconductor's anions, as the search could choose among a face's endings and add atoms; a real contact with fewer to draw on could have another barrier", "the search could add or remove atoms at the chemical potentials given, as if from a reservoir, and the interface energy includes what that gained; had the two crystals been their only source, with pure elements left over, the same cells would give 1.09 J/m², or less if those elements reacted in turn"]}, "run_times": ["structure search with the learned potential PET-MAD, 2 runs (139 to 166 atoms): 508 to 557 s each on 16 vCPUs (AMD EPYC).", "r²SCAN relaxation in our DFT code (166 atoms): 202 s on 16 vCPUs (AMD EPYC).", "r²SCAN single point in our DFT code (166 atoms): 835 s on 16 vCPUs (AMD EPYC)."]}